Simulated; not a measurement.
{"formula": "Ag2GaBO4", "space_group": "I-4", "property": "infrared spectrum", "method": {"name": "r²SCAN, from the harmonic vibrations at Γ and the Born charges", "program": "dft", "known_error": "In our tests of r²SCAN on 200 measured infrared and Raman lines of 41 crystals, half of the frequencies were within 1.6% and nine in ten within 7%, soft ones worst, but no intensity was compared with a measurement."}, "notes": ["By symmetry, the optical modes are 3A, seen in Raman spectra alone; and 6B + 6E, seen in both Raman and infrared spectra.", "Only a few kinds of bond are examined in naming a mode's motion, so it may also stretch others.", "The lines are at their harmonic, transverse frequencies. Stability away from Γ wasn't calculated. Intensities are areas, averaged over directions and for a mole of the formula as it's written. A relative one has the largest as 100, and is null where symmetry forbids the line. Brackets give the direction of the field that is absorbed. Only the main shares of the kinetic energy are given.", "The remaining notes are on the crystal's structure and ground state.", "r²SCAN puts Cu's and Ag's filled d levels too high, so such a compound's gap is typically 0.8 to 1.5 eV too narrow, and can close."], "structure": {"cell": {"a": 4.894, "c": 7.507}, "sites": [["Ag", "2a", 0, 0, 0], ["Ag", "2c", 0, 0.5, 0.25], ["Ga", "2b", 0, 0, 0.5], ["B", "2d", 0, 0.5, 0.75], ["O", "8g", 0.1277, 0.2842, 0.6385]], "relaxed_in": "r²SCAN", "starting_structure": "a calculated one from the Alexandria database"}, "values": {"infrared_active_lines": 12, "strongest_line_cm-1": 844, "its_intensity_km_per_mol": 2871, "total_intensity_km_per_mol": 5980, "highest_polar_longitudinal_frequency_cm-1": 954, "lines": [{"frequency_cm-1": 64, "symmetry": "E (⊥ c)", "relative_intensity": 0, "raman_active": true, "kinetic_energy": "Ag 84%"}, {"frequency_cm-1": 77, "symmetry": "B (∥ c)", "relative_intensity": 0, "raman_active": true, "kinetic_energy": "Ag 99%"}, {"frequency_cm-1": 96, "symmetry": "B (∥ c)", "relative_intensity": 2, "raman_active": true, "kinetic_energy": "Ag 40%, Ga 32%, O 24%"}, {"frequency_cm-1": 147, "symmetry": "E (⊥ c)", "relative_intensity": 5, "raman_active": true, "kinetic_energy": "Ag 40%, Ga 34%, O 23%"}, {"frequency_cm-1": 216, "symmetry": "E (⊥ c)", "relative_intensity": 7, "raman_active": true, "kinetic_energy": "O 74%", "motion": "turns BO₄ groups"}, {"frequency_cm-1": 301, "symmetry": "B (∥ c)", "relative_intensity": 17, "raman_active": true, "kinetic_energy": "O 58%, Ga 40%"}, {"frequency_cm-1": 384, "symmetry": "E (⊥ c)", "relative_intensity": 29, "raman_active": true, "kinetic_energy": "O 64%, Ga 29%"}, {"frequency_cm-1": 394, "symmetry": "A", "relative_intensity": null, "raman_active": true, "kinetic_energy": "O 100%", "motion": "bends BO₄ groups"}, {"frequency_cm-1": 447, "symmetry": "A", "relative_intensity": null, "raman_active": true, "kinetic_energy": "O 100%", "motion": "turns BO₄ groups"}, {"frequency_cm-1": 517, "symmetry": "B (∥ c)", "relative_intensity": 0, "raman_active": true, "kinetic_energy": "O 99%", "motion": "bends BO₄ groups"}, {"frequency_cm-1": 652, "symmetry": "B (∥ c)", "relative_intensity": 0, "raman_active": true, "kinetic_energy": "O 72%, B 20%", "motion": "bends BO₄ groups"}, {"frequency_cm-1": 700, "symmetry": "E (⊥ c)", "relative_intensity": 2, "raman_active": true, "kinetic_energy": "O 80%", "motion": "bends BO₄ groups"}, {"frequency_cm-1": 834, "symmetry": "B (∥ c)", "relative_intensity": 45, "raman_active": true, "kinetic_energy": "B 71%, O 28%", "motion": "stretches B–O antisymmetrically"}, {"frequency_cm-1": 844, "symmetry": "E (⊥ c)", "relative_intensity": 100, "raman_active": true, "kinetic_energy": "B 73%, O 27%", "motion": "stretches B–O antisymmetrically"}, {"frequency_cm-1": 882, "symmetry": "A", "relative_intensity": null, "raman_active": true, "kinetic_energy": "O 100%", "motion": "stretches B–O symmetrically"}]}, "ground_state": {"method": "r²SCAN", "program": "dft", "energy_above_hull_meV_per_atom": 77, "magnetic_order": "none"}, "notes_on_the_results": {"notes": ["The Born charges, as means over directions and each element's atoms, are 1.35 for Ag, 3.01 for Ga, 2.73 for B and −2.11 for O. A line's dipole needn't follow from the mean Born charges, since their principal values run from −2.89 to −1.62 for O."]}, "run_times": {"this_property": ["r²SCAN DFPT Γ-point phonons, permittivity and Born charges with their ground state (8 atoms, 245 k-points, further k-points of its own for the field's response): 1.9 min on 4 vCPUs (Intel Xeon 6975P-C)."]}}